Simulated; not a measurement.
{"formula": "PdPtAuIn", "space_group": "Pmmm", "property": "relaxed structure and formation energy", "method": {"name": "r²SCAN", "program": "our DFT code", "known_error": "On alloys and other crystals with few anions or none in our tests, it missed measured formation enthalpies by 0.05 eV per atom and volumes by 1.5% on average. Its competing phases and elements may have used one too. Put on one zero, their energies agreed within 0.13 meV per atom in nine of ten, but about one magnetic run in fifty ended in another state."}, "notes": ["A learned potential took the relaxation's first steps, and DFT finished it. No distortion of lower symmetry was looked for, except any that an order of spins or orbitals brings, so the crystal may be unstable against one.", "The values with spin–orbit coupling rest on a further run, with no atom moved. All the others leave it out. In our tests on six compounds, our DFT code and VASP differed by 0.01 eV per atom on average in the coupling's effect on the formation energy.", "The hull is built from a list of measured and predicted phases of these elements, in the same method. Most of those were relaxed by a learned potential and then loosely by DFT, which in a few left the potential's cell as it was.", "In our tests the cohesive energies of 22 transition metals missed by 0.4 eV per atom on average, and a compound carries its elements' errors in proportion.", "The states at the Fermi level are averaged over about 0.1 eV.", "Our list of phases has no other structure of this formula, so none was compared."], "values": {"formation_energy_eV_per_atom": -0.434, "energy_above_hull_meV_per_atom": 0, "cohesive_energy_eV_per_atom": 4.33, "band_gap_eV": 0.0, "states_at_fermi_level_per_eV_per_atom": 0.16, "unenhanced_sommerfeld_coefficient_mJ_per_K2_per_mol_of_atoms": 0.37, "density_g_per_cm3": 15.27, "volume_Å3_per_atom": 16.68, "magnetic_order": "none", "formation_energy_with_spin_orbit_eV_per_atom": -0.424, "band_gap_with_spin_orbit_eV": 0.0, "states_at_fermi_level_with_spin_orbit_per_eV_per_atom": 0.17, "dimensions_of_bonding": 3, "is_polar": false, "nearest_neighbours_Å": {"Pd–Au": 2.84, "Pt–In": 2.84}, "neighbours": {"Pd": "4 Au at 2.84 Å, 4 In at 2.84 Å and 4 Pt at 2.93 Å [cuboctahedron]", "Pt": "4 In at 2.84 Å, 4 Au at 2.84 Å and 4 Pd at 2.93 Å [cuboctahedron]", "Au": "4 Pd at 2.84 Å, 4 Pt at 2.84 Å and 4 In at 2.93 Å [cuboctahedron]", "In": "4 Pt at 2.84 Å, 4 Pd at 2.84 Å and 4 Au at 2.93 Å [cuboctahedron]"}, "shortest_distances_of_other_pairs_Å": {"Pd–Pd": 3.88, "Pt–Pt": 3.88, "Au–Au": 3.88, "In–In": 3.88}, "lowest_mixture_of_other_formulas": [{"formula": "Pd2AuIn", "space_group": "P4/mmm", "share_of_atoms": 0.444, "formation_energy_eV_per_atom": -0.478, "structure_is_from": "OQMD"}, {"formula": "Pt3In2", "space_group": "P6_3/mmc", "share_of_atoms": 0.278, "formation_energy_eV_per_atom": -0.583, "structure_is_from": "the Materials Project"}, {"formula": "PdAu5", "space_group": "Cmmm", "share_of_atoms": 0.167, "formation_energy_eV_per_atom": -0.064, "structure_is_from": "Alexandria"}, {"formula": "Pt3In", "space_group": "Pm-3m", "share_of_atoms": 0.111, "formation_energy_eV_per_atom": -0.433, "structure_is_from": "the Materials Project"}], "energy_above_that_mixture_meV_per_atom": -1}, "structure": {"cell": {"a": 3.884, "b": 4.135, "c": 4.154}, "sites": [["Pd", "1a", 0, 0, 0], ["Pt", "1g", 0, 0.5, 0.5], ["Au", "1f", 0.5, 0.5, 0], ["In", "1d", 0.5, 0, 0.5]], "relaxed_in": "r²SCAN", "before_relaxation": {"source": "a calculated one from the Alexandria database", "space_group": "Pmmm", "cell": {"a": 3.916, "b": 4.179, "c": 4.193}, "sites": [["Pd", "1a", 0, 0, 0], ["Pt", "1g", 0, 0.5, 0.5], ["Au", "1f", 0.5, 0.5, 0], ["In", "1d", 0.5, 0, 0.5]]}}, "notes_on_the_results": {"notes": ["The formation energy is relative to fcc Pd (ferromagnetic in r²SCAN, unlike the real metal; the moments lower it by about 10 meV per atom), fcc Pt, fcc Au and tetragonal In.", "The relaxed crystal is itself among the listed phases, one from Alexandria.", "No lower state came from starting with parallel spins.", "Its electrons could fill whole bands, but these overlap the next by at least 1.27 eV."]}, "run_times": {"relaxation_and_ground_state": ["The learned potential PET-MAD, first guess at the structure, which DFT may not use (4 atoms): 10 s on 4 vCPUs (AMD EPYC).", "Our DFT code, r²SCAN single point, 4 runs (4 atoms): from 8 s (128 k-points, spin-polarised) to 12 s (432 k-points, spin-polarised, light settings) on 4 vCPUs (AMD EPYC), summing to 40 s.", "Our DFT code, r²SCAN relaxation (4 atoms, 588 k-points, 5 steps): 20 s on 4 vCPUs (AMD EPYC).", "Our DFT code, r²SCAN relaxation (4 atoms, 3,168 k-points, 5 steps): 15 s on 16 vCPUs (AMD EPYC).", "Our DFT code, r²SCAN single point with band energies (4 atoms, 640 k-points, bands at 498 k-points): 15 s on 4 vCPUs (AMD EPYC).", "Our DFT code, r²SCAN single point with density of states (4 atoms, 2,000 k-points): 32 s on 4 vCPUs (AMD EPYC).", "Our DFT code, r²SCAN+SOC single point with density of states (4 atoms, 2,000 k-points): 28 s on 16 vCPUs (AMD EPYC).", "Together these used 19 vCPU-minutes."]}}